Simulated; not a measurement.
{"formula": "LiGaCrO4", "space_group": "C2/c", "property": "band gap", "method": {"name": "HSE06, without phonons or spin–orbit coupling", "program": "dft", "known_error": "In our tests on 44 magnetic insulators of 3d metals, HSE06 missed the measured gap, mostly an edge of absorption, by 0.7 eV on average, and was usually too wide."}, "notes": ["The least direct gap is taken within one spin.", "HSE06's band edges were sought on its k-mesh, at points where the ground state's bands lie at or near their edges, and where its own levels pointed to a narrower gap. So a place that symmetry doesn't fix is usually taken from those bands, and is only rough.", "Coordinates of k are in the reciprocal axes of the conventional cell.", "The remaining notes are on the crystal's structure and ground state.", "r²SCAN+U can choose the wrong magnetic order, or give one to a crystal that really has none.", "With a U, an order of the d orbitals can distort a crystal far more than it really does."], "structure": {"cell": {"a": 8.174, "b": 8.212, "c": 5.797, "beta": 134.28}, "sites": [["Li", "4e", 0, 0.3704, 0.25], ["Ga", "4c", 0.25, 0.25, 0], ["Cr", "4a", 0, 0, 0], ["O", "8f", 0.0091, 0.2318, 0.5323], ["O", "8f", 0.2194, 0.0061, 0.9741]], "relaxed_in": "r²SCAN+U (U = 1 eV on Cr)", "starting_structure": "a calculated one from the Alexandria database"}, "values": {"band_gap_eV": 2.19, "gap_type": "indirect", "valence_top_at": "Γ", "conduction_bottom_at": "near k = (0, 0, 0.41)", "least_direct_gap_eV": 2.27, "least_direct_gap_at": "Γ", "sizes_of_the_largest_moments_within_atomic_spheres_μB": {"Cr": 1.73}}, "ground_state": {"method": "r²SCAN+U", "program": "dft", "energy_above_hull_meV_per_atom": 96, "band_gap_eV": 0.7, "magnetic_order": "ferromagnetic"}, "notes_on_the_results": {"notes": ["Both edges belong to the majority spin.", "The remaining notes are on the crystal's structure and ground state.", "The crystal's relaxation began in space group Imma with 14 atoms in the primitive cell, and didn't keep that symmetry."]}, "run_times": {"this_property": ["HSE06 single point with band energies (14 atoms, 48 k-points, bands at 7 k-points, spin-polarised): 24 s on 16 vCPUs (AMD EPYC)."]}}